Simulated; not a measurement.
{"formula": "PbO", "space_group": "Pnma", "property": "lattice thermal conductivity", "of": {"temperature_K": 600}, "method": {"name": "the phonons' Boltzmann equation with three-phonon, four-phonon and isotope scattering, and wave-like tunnelling between branches, on forces from r²SCAN+rVV10", "program": "The DFT code, phono3py 4.13 and FourPhonon 1.3, with our own scripts for the force constants", "known_error": "In our tests near 300 K, some in PBEsol, crystals that were too anharmonic for this method or had imaginary modes came out at 0.3 to 4 times the measured value."}, "notes": ["Wavevectors q are in the reciprocal axes of the conventional cell.", "The vibrations are calculated without spin–orbit coupling, which can shift them with such heavy atoms.", "The remaining notes are on the crystal's structure and ground state.", "The gap in r²SCAN+rVV10 is typically 20 to 30% too narrow, by our tests.", "With spin–orbit coupling a gap in r²SCAN+rVV10 is usually too narrow, so it needn't be nearer the real one than the gap without."], "caution": "Some of these results are doubtful; see the notes after them.", "structure": {"cell": {"a": 12.053, "b": 3.495, "c": 3.567}, "sites": [["Pb", "4c", 0.1353, 0.25, 0.2416], ["O", "4c", 0.3175, 0.25, 0.1539]], "relaxed_in": "r²SCAN+rVV10", "starting_structure": "a calculated one from the Open Quantum Materials Database"}, "values": {"conductivity_W_per_m_K": null}, "ground_state": {"method": "r²SCAN+rVV10", "program": "dft", "energy_above_hull_meV_per_atom": 35, "magnetic_order": "none"}, "notes_on_the_results": {"notes": ["The conductivity isn't settled, since at 600 K the calculated widths of its phonons are on average 15.0% of their frequencies, and we trust this perturbation theory only up to 8%. The fitted force constants give no imaginary phonon.", "The solution itself came to 1.89 W/(m K), as a mean over directions. That and the figures below may be far off, and count as no values. In our tests, crystals that were too anharmonic mostly came out at 0.4 to 0.9 times their measured conductivities, but CuI at 4 times. The force constants were fitted to the forces in 140 randomly displaced supercells, with Born charges found by perturbation theory with r²SCAN.", "By direction, the solution came to 0.59 W/(m K) along a, 2.93 along b and 2.14 along c. The lowest isn't settled, since much of it is tunnelling between modes, which this method overestimates across weakly bound layers or chains.", "The heat capacity is 2.14 MJ/(m³ K). In displacements as large as classical thermal motion's, the cubic forces are 26% of the harmonic ones. The strongest bonds set that figure, which says little of a loosely held atom. Over all the modes, most of which carry little heat, the phonons' widths are on average 15.0% of their frequencies. Four-phonon collisions make 22% of the scattering of those that carry the heat.", "Half of the heat is carried by phonons below 44 cm⁻¹, and nine tenths below 232, in a spectrum that reaches 532. Half is carried by free paths of over 4.1 nm, in modes that hold 5.4% of the heat capacity. Half is carried by phonons that are faster than 1.8 km/s, and half by those that live longer than 2.6 ps. These medians follow whichever modes still carry the heat, so more scattering can raise them.", "By frequency, in steps of 50 cm⁻¹ from zero, the shares of the heat are 54, 26, 5, 3, 5, 3 and 2%, with 3% above 350. By branch, counted from the lowest at each wavevector, the first 6 carry 12, 14, 11, 13, 12 and 8%, and the other 18 together 30%.", "These are the 8 modes with the largest shares of the heat on this mesh of 1,275 wavevectors, each with its number of equivalent wavevectors, its frequency, speed and lifetime, and their joint share: branch 4 at q = (1/5, 1/17, 0), ×4, 20 cm⁻¹, 3.0 km/s, 22 ps, 1.8%; branch 3 at q = (1/5, 0, 0), ×2, 10 cm⁻¹, 1.8 km/s, 79 ps, 1.2%; branch 4 at q = (1/5, 1/17, 1/15), ×8, 24 cm⁻¹, 2.5 km/s, 11 ps, 1.2%; branch 2 at q = (1/5, 1/17, 1/15), ×8, 16 cm⁻¹, 1.7 km/s, 17 ps, 0.9%; branch 5 at q = (2/5, 1/17, 1/15), ×8, 27 cm⁻¹, 2.3 km/s, 11 ps, 0.9%; branch 4 at q = (1/5, 0, 1/15), ×4, 18 cm⁻¹, 2.6 km/s, 12 ps, 0.8%; branch 4 at q = (0, 0, 1/15), ×2, 17 cm⁻¹, 3.0 km/s, 12 ps, 0.7%; branch 2 at q = (0, 1/17, 1/15), ×4, 15 cm⁻¹, 1.8 km/s, 19 ps, 0.6%. The modes nearest Γ also stand for the longer waves that the mesh misses, so their shares, and those of the lowest frequencies, depend on the mesh. The four-phonon rates are sampled at random, so the lifetime and share of a mode that is scattered mostly that way can be far off.", "It would be 27% higher without four-phonon scattering, the same with one isotope of each element, and 5% lower by relaxation times, which treat every collision as resisting the flow. Tunnelling between modes gives 18% of it, or 0.34 W/(m K), which is left out of the shares of the heat above. Our own correction for the longest sound waves, which phono3py's mesh samples poorly, gives 4% of the conductivity. In grains of 100 nm, whose walls scatter every phonon, it is 1.73 W/(m K), or 92% as much. That includes 0.34 W/(m K) of tunnelling, which was calculated again with the walls' scattering added to the modes' widths. Of the heat in those grains, tunnelling aside, half is carried below 50 cm⁻¹ and nine tenths below 238, and the lowest three branches carry 36%. Tunnelling isn't calculated again for the mean values without four-phonon scattering and with one isotope of each element, but is held at 0.34 W/(m K).", "By the fitted force constants, the lowest optical mode at Γ is 16 cm⁻¹, moving the atoms mostly along c, with 93% of its kinetic energy on Pb; and the lowest mode of the waves that double the cell, at q = (1/2, 0, 0), is 11 cm⁻¹, moving the atoms mostly along c, with 93% of its kinetic energy on Pb. Under 40 cm⁻¹ the fit can be off by tens of cm⁻¹, and can hide a weak instability. A mode can be low because its atoms are heavy, so these shares needn't show which atom is held most loosely.", "At 600 K its phonons are strongly damped. Heat then also shifts their frequencies, which is left out, and can change the value by a third or more.", "A separate calculation of its harmonic spectrum, by frozen waves, found no imaginary mode at its own wavevectors.", "The remaining notes are on the crystal's structure and ground state.", "The crystal lies 35 meV per atom above another structure of this formula, a measured one (COD 9012701) in space group P4/nmm."]}, "run_times": {"this_property": ["Drawing of randomly displaced supercells: 1 s on 4 vCPUs (AMD EPYC).", "r²SCAN+rVV10 single point, 140 runs: from 10 s (24 atoms, 6 k-points) to 20 s (40 atoms, 4 k-points) on 4 vCPUs (AMD EPYC), summing to 34 min.", "r²SCAN+rVV10 single point, 4 runs: from 9 s (24 atoms, 24 k-points) to 12 s (40 atoms, 10 k-points) on 16 vCPUs (AMD EPYC), summing to 41 s.", "r²SCAN DFPT permittivity and Born charges with their ground state (8 atoms, 112 k-points, further k-points of its own for the field's response): 29 s on 16 vCPUs (AMD EPYC).", "phono3py and FourPhonon, phonon Boltzmann transport with three-phonon scattering and randomly sampled four-phonon processes, after a fit of force constants to given forces (8 atoms, 1,275 three-phonon q-points): 3.2 min on 16 vCPUs (AMD EPYC).", "Together these used 3.4 vCPU-hours."]}}